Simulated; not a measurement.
{"formula": "Tl2Pb7", "space_group": "P-31m", "property": "plasma frequency and Fermi velocity", "method": {"name": "r²SCAN", "program": "The DFT code and BoltzTraP2 26.3.1", "known_error": "In our tests on 28 metals, its plasma frequencies missed the measured ones by 13% in the median and were mostly too high, most of all in the magnets Fe and FeSn, at 1.7 and 2.6 times the measured."}, "notes": ["BoltzTraP2 interpolated the bands from 4326 irreducible k-points. The sums over the Fermi surface are at 300 K, without spin–orbit coupling. The plasma frequency is Drude's, unscreened. All electrons are taken to have one mean free path λ, which isn't calculated. Correlations that make electrons heavier are left out."], "structure": {"cell": {"a": 6.111, "c": 8.615}, "sites": [["Tl", "2c", "1/3", "2/3", 0], ["Pb", "1a", 0, 0, 0], ["Pb", "6k", 0.3299, 0, 0.335]], "relaxed_in": "r²SCAN", "starting_structure": "a calculated one from the Alexandria database"}, "values": {"plasma_frequency_eV": 7.29, "rms_fermi_velocity_1e5_m_per_s": 11.3, "resistivity_times_mean_free_path_1e-16_ohm_m2": 10.8, "lowest_plasma_frequency_eV": 7.2, "highest_plasma_frequency_eV": 7.33, "resistivity_times_mean_free_path_along_best_axis_1e-16_ohm_m2": 10.7, "resistivity_times_mean_free_path_along_worst_axis_1e-16_ohm_m2": 11.1}, "ground_state": {"method": "r²SCAN", "program": "dft", "energy_above_hull_meV_per_atom": 5, "magnetic_order": "none"}, "notes_on_the_results": {"notes": ["The plasma frequency is 7.33 eV in the ab plane and 7.20 along c, with a root mean square of 7.29. On their own k-mesh, these sums have 0.49 states per eV and atom at the Fermi level.", "The resistivity times λ is 10.7 × 10⁻¹⁶ Ω m² in the ab plane and 11.1 along c, with a harmonic mean of 10.8."]}, "run_times": {"this_property": ["r²SCAN single point with band energies (9 atoms, 245 k-points, bands at 40 k-points): 30 s on 4 vCPUs (Intel Xeon).", "r²SCAN single point with band energies, 11 runs (9 atoms, 245 k-points): from 9 s (bands at 110 k-points) to 1.7 min (bands at 2,163 k-points) on 16 vCPUs (Intel Xeon), summing to 6.4 min.", "BoltzTraP2, band interpolation and Boltzmann transport, 5 runs (9 atoms, 9 bands): from 12 s (250 irreducible k-points) to 35 s (1,530 irreducible k-points) on 4 vCPUs (AMD EPYC), summing to 90 s.", "BoltzTraP2, band interpolation and Boltzmann transport (9 atoms, 9 bands, 4,326 irreducible k-points): 90 s on 32 vCPUs (AMD EPYC).", "Together these used 2.6 vCPU-hours."]}}